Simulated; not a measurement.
{"formula": "CaCo3Si2", "space_group": "P6/mmm", "property": "surface energy and work function", "of": {"face": "(1 0 -1 0)", "terminations": ["Si, with 2 Co at 0.76 Å beneath it as cut", "CaCo, with Si at 1.50 Å beneath it as cut"]}, "method": {"name": "r²SCAN on a slab", "program": "dft", "known_error": "In our r²SCAN tests on four faces of Fe and Ni, work functions were 0.25 to 1.0 eV too low, and Fe's mean surface energy matched measurement; other magnets' are untested."}, "notes": ["The slab was started in the crystal's magnetic order, and no other was tried at the face.", "The surface stress is rough: in our test on one face of a metal, it went from 0.8 to 1.9 N/m with the mesh and the thickness.", "The moments are sizes, for each element's outermost atoms, however deep those lie. Each is within a sphere whose radius is about 0.4 of its atom's shortest bond, so a change in that bond at the face changes the value by that alone.", "The slab's two sides differ, so its energy and stress are their means, and any pair of numbers is in the order of the terminations.", "The slab is bare and stoichiometric. A learned potential (PET-OMat) chose its cut and starting positions, from which r²SCAN relaxed it, with its middle held. A reconstruction may have been missed, and no other thickness was tried.", "The remaining notes are on the crystal's structure and ground state.", "r²SCAN puts the magnetic metals Cr, Fe and Co too low in energy beside many of their compounds, so one that has been made can seem unstable, most of all where that element is among its competing phases.", "r²SCAN can give a metal moments that are too large, or that the real one lacks, and can choose the wrong order."], "caution": "The crystal's structure or ground state is in some doubt; see the notes after the results.", "values": {"mean_surface_energy_J_per_m2": 1.95, "work_function_eV": [4.82, 3.54], "mean_tensile_surface_stress_averaged_over_directions_N_per_m": 0.7, "outer_atoms_move_out_from_slab_middle_A": [{"Si": -0.2}, {"Co": -0.03, "Ca": 0.05}], "moment_within_spheres_of_topmost_atoms_μB": [{"Co": 0.79}, {"Co": 1.42}], "their_moment_within_spheres_in_the_crystal_μB": [{"Co": 0.69}, {"Co": 0.3}]}, "structure": {"cell": {"a": 5.172, "c": 3.512}, "sites": [["Ca", "1a", 0, 0, 0], ["Co", "3g", 0.5, 0, 0.5], ["Si", "2c", "1/3", "2/3", 0]], "relaxed_in": "r²SCAN", "starting_structure": "a calculated one from the Alexandria database", "slab": {"atoms": 36, "thickness_A": 13.6, "surface_cell": {"a": 5.13, "b": 7.02, "gamma": 90.0}}}, "ground_state": {"method": "r²SCAN", "program": "dft", "energy_above_hull_meV_per_atom": 86, "magnetic_order": "antiferromagnetic"}, "notes_on_the_results": {"notes": ["The cut breaks 22.2 Ca–Co (3.14 Å), 16.7 Ca–Si (2.97 to 3.02 Å), 11.1 Co–Co (2.60 Å) and 11.1 Co–Si (2.31 Å) bonds per nm², for the two new faces together.", "The remaining notes are on the crystal's structure and ground state.", "In its magnetic order, a distortion strains the crystal by up to 0.9%, which is averaged out in the structure that is given."]}, "run_times": {"this_property": ["The learned potential PET-OMat, first guess at the structure, which DFT may not use (12 atoms): 7 s on 4 vCPUs (AMD EPYC).", "The learned potential PET-OMat, screening and relaxations of candidate slabs, 3 runs (at most 96 atoms): from 1.9 min (1 face) to 5.8 min (11 faces) on 16 vCPUs, summing to 9.8 min.", "r²SCAN relaxation in a fixed cell, 6 runs (spin-polarised, cell with vacuum): from 2.0 min (36 atoms, 48 k-points, 5 steps) to 21 min (60 atoms, 25 k-points, 7 steps) on 16 vCPUs, summing to 53 min.", "r²SCAN single point, 10 runs (spin-polarised): from 62 s (12 atoms, 1,210 k-points) to 14 min (60 atoms, 49 k-points, cell with vacuum) on 16 vCPUs, summing to 48 min.", "Together these used 30 vCPU-hours.", "These runs were for 6 cuts of its faces together."]}}